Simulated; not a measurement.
{"formula": "TaCoIr", "space_group": "P6_3/mmc", "property": "Mössbauer parameters", "of": {"nucleus": "193Ir"}, "method": {"name": "r²SCAN", "program": "dft", "known_error": "These runs use the DFT code's usual PAW data, as the ground state did."}, "notes": ["The hyperfine field rests on the calculated magnetic order, leaves out its orbital and dipolar parts, which can be as large, and isn't given as a value. It has hardly been tested at this nucleus, and may be several times off.", "Spin–orbit coupling is left out, which can move the gradients at and beside Ta and Ir. In our tests it moved some heavy elements' by next to nothing, and Bi's in Bi₂Se₃ by over half.", "The gradients are those of the magnetic state, whose order, uneven filling of the orbitals or slight distortion can give a site a gradient or an asymmetry that the structure's symmetry forbids.", "The remaining notes are on the crystal's structure and ground state.", "r²SCAN puts the magnetic metals Cr, Fe and Co too low in energy beside many of their compounds, so one that has been made can seem unstable, most of all where that element is among its competing phases.", "r²SCAN can give a metal moments that are too large, or that the real one lacks, and can choose the wrong order."], "structure": {"cell": {"a": 4.244, "c": 5.344}, "sites": [["Ta", "2c", "1/3", "2/3", 0.25], ["Co", "2d", "1/3", "2/3", 0.75], ["Ir", "2a", 0, 0, 0]], "relaxed_in": "r²SCAN", "starting_structure": "a calculated one from the Open Quantum Materials Database"}, "values": {"sites": {"Ir": {"isomer_shift_mm_per_s": 0.95, "quadrupole_splitting_mm_per_s": -2.03, "Vzz_1e21_V_per_m2": -13.2, "asymmetry": 0, "Vzz_axis": "along c (towards a neighbouring Ir)", "contact_hyperfine_field_T": null}}}, "ground_state": {"method": "r²SCAN", "program": "dft", "energy_above_hull_meV_per_atom": 1, "magnetic_order": "antiferromagnetic"}, "notes_on_the_results": {"notes": ["The parameters are for atoms at rest. Velocities are for the γ ray of 73 keV. The splitting has the sign of eQVzz, for the ground level's tabulated quadrupole moment Q of +751 mb (Stone, IAEA, INDC(NDS)-0833, 2021).", "At Ir the calculation gives a contact hyperfine field of zero.", "By Löwdin's projections in the DFT code, Ir's d orbitals hold 7.93 electrons, and dxy + dx²−y² − (dxz + dyz)/2 − dz² is +0.02, with z along the axis of Vzz. These counts move charge from anions to cations, so they compare only between sites with like neighbours, and to about 0.03 electron. A positive imbalance makes Vzz more positive, but uneven p orbitals, which aren't counted, often outweigh it.", "The isomer shift is against Ir metal, from the density at the nucleus by a straight line that is fitted to the measured shifts of 7 sites. So few sites make the known error itself unsure, and five of them are complex ions, which we calculated in salts of our own choice."]}, "run_times": {"this_property": ["r²SCAN single point with electric field gradients (6 atoms, 5,415 k-points, spin-polarised): 2.2 min on 4 vCPUs (Intel Xeon).", "r²SCAN single point with electric field gradients on a coarser k-mesh as a check (6 atoms, 2,700 k-points, spin-polarised): 3.2 min on 4 vCPUs (Intel Xeon).", "r²SCAN single point (6 atoms, 1,296 k-points, spin-polarised): 57 s on 4 vCPUs (AMD EPYC).", "Together these used 25 vCPU-minutes."]}}